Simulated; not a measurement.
{"formula": "LaYPd2In4", "space_group": "Amm2", "property": "electric field gradients and quadrupole couplings", "method": {"name": "r²SCAN", "program": "our DFT code", "known_error": "In our tests on 74 crystals, 83 quadrupole couplings of various elements lay typically 10% from the measured ones, and within 25% four times in five, though small ones can be far off."}, "notes": ["The gradients are for atoms at rest. Vzz is the tensor's principal value of largest size. A coupling is the size of eQVzz/h, for the isotope's tabulated quadrupole moment Q (Stone, IAEA, INDC(NDS)-0833, 2021). A site's number counts its element's sites in the structure's order.", "Spin–orbit coupling is left out, which can move the gradients at and beside In. In our tests it moved some heavy elements' by next to nothing, and Bi's in Bi₂Se₃ by over half."], "caution": "Some of these results are doubtful; see the notes after them.", "values": {"sites": {"La": {"Vzz_1e21_V_per_m2": 7.19, "asymmetry": 0.11, "isotope": "139La", "quadrupole_coupling_size_MHz": 35.8, "highest_NQR_line_MHz": 7.67}, "Y": {"Vzz_1e21_V_per_m2": 5.05, "asymmetry": 0.88}, "Pd1": {"Vzz_1e21_V_per_m2": -4.78, "asymmetry": 0.54, "isotope": "105Pd", "quadrupole_coupling_size_MHz": 76.3, "highest_NQR_line_MHz": 21.8}, "Pd2": {"Vzz_1e21_V_per_m2": -2.91, "asymmetry": 0.73, "isotope": "105Pd", "quadrupole_coupling_size_MHz": 46.5, "highest_NQR_line_MHz": 12.9}, "In1": {"Vzz_1e21_V_per_m2": 6.99, "asymmetry": 0.13, "Vzz_axis": "towards a neighbouring In", "isotope": "115In", "quadrupole_coupling_size_MHz": 131, "highest_NQR_line_MHz": 21.7}, "In2": {"Vzz_1e21_V_per_m2": 8.85, "asymmetry": 0.15, "Vzz_axis": "at 46° to its shortest bond (to Pd)", "isotope": "115In", "quadrupole_coupling_size_MHz": 165, "highest_NQR_line_MHz": 27.5}}}, "structure": {"cell": {"a": 7.476, "b": 4.601, "c": 10.672}, "sites": [["La", "2a", 0, 0, 0], ["Y", "2b", 0.5, 0, 0.1509], ["Pd", "2a", 0, 0, 0.2814], ["Pd", "2b", 0.5, 0, 0.8685], ["In", "4c", 0.2048, 0, 0.712], ["In", "4c", 0.3044, 0, 0.4345]], "relaxed_in": "r²SCAN", "starting_structure": "a calculated one from the Open Quantum Materials Database"}, "ground_state": {"method": "r²SCAN", "program": "our DFT code", "energy_above_hull_meV_per_atom": 15, "magnetic_order": "none"}, "notes_on_the_results": {"notes": ["By Löwdin's projections, In1's p orbital along the axis of Vzz holds 0.68 electrons, and the two across it 0.79 each on average; In2's p orbital along the axis of Vzz holds 0.70 electrons, and the two across it 0.79 each on average. These counts move charge from anions to cations, so they compare only between sites with like neighbours, and to about 0.03 electron. In our tests an imbalance of under 0.2 electron followed the gradient poorly.", "The gradient at Pd1 and Pd2 is what is left of large parts that cancel. In our repeats of gradients over 0.3 × 10²¹ V/m² that passed our other checks, our DFT code's and VASP's sizes differed by over a quarter at 3 of 36 sites of Pd and 12 of 55 of Pt.", "At La, Y, Pd1 and Pd2, a coarser mesh of k-points may change the gradient by up to a quarter, or by 0.04 × 10²¹ V/m² where it is small.", "Where the asymmetry is near 1, Vzz's sign and axis say little."]}, "run_times": {"this_property": ["Our DFT code, r²SCAN single point with electric field gradients, 2 runs (8 atoms): 19 s (1,120 k-points) and 45 s (2,240 k-points) on 16 vCPUs (AMD EPYC).", "Our DFT code, r²SCAN single point (8 atoms, 540 k-points): 56 s on 4 vCPUs (AMD EPYC).", "Together these used 21 vCPU-minutes."]}}